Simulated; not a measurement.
{"formula": "MgNi2O4", "space_group": "Cm", "property": "orbital make-up of the electronic states", "method": {"name": "r²SCAN+U (U = 2.4 eV on Ni), with Löwdin's projections of the states", "program": "our DFT code", "known_error": "In our tests on eleven compounds of Cr to Ni, VASP's U, which acts on other orbitals than our DFT code's, gave the d states 1 to 9 points more of the valence edge, in one made the lowest empty state another band's, and moved the d states' centre up by up to 0.4 eV and the anion's p down by up to 0.6 in the five where those were compared, while another choice of orbitals often changes a share by 10 to 60% of itself."}, "notes": ["Our DFT code projects the states on free atoms' orbitals, made orthogonal by Löwdin's method, and our own script averages over energy, so counts and shares are approximate.", "A shell's centre is the mean energy of the middle 80% of its filled states, over all its element's atoms, and its marks are the means around their 10% and 90% points. Its count includes its share of the bonds, so a formally empty shell has one too.", "What a shell has below the lowest energy that is counted, as in the 2s bands of N, O and F, is left out, so its count can be short.", "Energies are from the valence-band top, and states are counted down to −12 eV. A shell may have gaps between its marks, so its centre is a mean and needn't be a level. Weight in a distant band can pull a mark far out, and the centre too.", "The U lowers the filled states of the shell that it acts on and raises the empty ones, so these figures depend on its size.", "The shares of the highest filled and the lowest empty state are means over any states that are degenerate with them. Those within 0.3 eV can differ, since a flatter band nearby can outweigh that state.", "The rest of the states lies in shells that aren't named, such as most elements' outer s, or in no orbital, as between the atoms. Most metals' empty p shells aren't projected on, so their neighbours' counts and shares take in part of that weight.", "The remaining notes are on the crystal's structure and ground state.", "In our tests on oxides of divalent Mn or Ni, the gap in r²SCAN with a U was mostly too narrow, by up to 1.8 eV.", "r²SCAN+U can choose the wrong magnetic order, or give one to a crystal that really has none.", "With a U, an order of the d orbitals can distort a crystal far more than it really does."], "caution": "The crystal's structure or ground state is in some doubt; see the notes after the results.", "values": {"filled_shells": {"Ni 3d": {"electrons_per_atom": 8.1, "centre_eV": -3.78, "lower_mark_eV": -6.2, "upper_mark_eV": -1.6}, "O 2p": {"electrons_per_atom": 5.1, "centre_eV": -3.69, "lower_mark_eV": -6.3, "upper_mark_eV": -1.4}}, "shares_within_0.3_eV_of_the_valence_band_top_percent": {"O 2p": 68, "Ni 3d": 29, "the rest": 2}, "shares_within_0.3_eV_of_the_conduction_band_bottom_percent": {"Ni 3d": 48, "O 2p": 43, "the rest": 9}, "shares_of_the_highest_filled_state_percent": {"O 2p": 75, "Ni 3d": 24, "the rest": 1}, "shares_of_the_lowest_empty_state_percent": {"Ni 3d": 50, "O 2p": 39, "the rest": 11}, "other_spins_edge_below_the_valence_band_top_eV": 1.11, "other_spins_edge_above_the_conduction_band_bottom_eV": 0.31, "top_and_bottom_have_opposite_spins": false}, "structure": {"cell": {"a": 10.057, "b": 5.797, "c": 14.3, "beta": 90.88}, "sites": [["Mg", "2a", 0, 0, 0], ["Mg", "2a", 0.0059, 0, 0.6173], ["Mg", "2a", 0.0133, 0, 0.2349], ["Mg", "2a", 0.3337, 0, 0.6661], ["Mg", "2a", 0.3491, 0, 0.9006], ["Mg", "2a", 0.6634, 0, 0.3343], ["Ni", "2a", 0.1715, 0, 0.45], ["Ni", "2a", 0.3384, 0, 0.2833], ["Ni", "2a", 0.5066, 0, 0.117], ["Ni", "2a", 0.6745, 0, 0.9502], ["Ni", "2a", 0.6759, 0, 0.568], ["Ni", "2a", 0.8427, 0, 0.7837], ["Ni", "4b", 0.0916, 0.2493, 0.7834], ["Ni", "4b", 0.2565, 0.2501, 0.117], ["Ni", "4b", 0.42, 0.2496, 0.4505], ["O", "2a", 0.0192, 0, 0.3722], ["O", "2a", 0.1552, 0, 0.7143], ["O", "2a", 0.1922, 0, 0.1851], ["O", "2a", 0.323, 0, 0.5288], ["O", "2a", 0.3555, 0, 0.0378], ["O", "2a", 0.4835, 0, 0.3816], ["O", "2a", 0.5286, 0, 0.8518], ["O", "2a", 0.6575, 0, 0.1964], ["O", "2a", 0.6935, 0, 0.7041], ["O", "2a", 0.8206, 0, 0.0486], ["O", "2a", 0.855, 0, 0.5202], ["O", "2a", 0.9944, 0, 0.8628], ["O", "4b", 0.0837, 0.2274, 0.5215], ["O", "4b", 0.0949, 0.2764, 0.0455], ["O", "4b", 0.2537, 0.2763, 0.8547], ["O", "4b", 0.2588, 0.2233, 0.3783], ["O", "4b", 0.4183, 0.2241, 0.1884], ["O", "4b", 0.4302, 0.2739, 0.7121]], "relaxed_in": "r²SCAN+U (U = 2.4 eV on Ni)", "starting_structure": "a calculated one from the Materials Project"}, "ground_state": {"method": "r²SCAN+U", "program": "our DFT code", "energy_above_hull_meV_per_atom": 44, "magnetic_order": "ferrimagnetic"}, "notes_on_the_results": {"notes": ["The remaining notes are on the crystal's structure and ground state.", "The crystal's relaxation began in space group P3m1 with 42 atoms in the primitive cell, and didn't keep that symmetry.", "Another structure of this formula, one from our own calculations in space group Imma, lies 41 meV per atom below the crystal.", "In rougher runs, whose k-points may differ, another magnetic order lies only 3.9 meV per magnetic atom above the one that is given, and has a gap in r²SCAN+U that is about 0.3 eV wider.", "The electrons with a U may settle in several states, and this is the lowest that a search found in this cell."]}, "run_times": {"this_property": ["Our DFT code, r²SCAN+U single point with density of states (42 atoms, 108 k-points, 484-point k-mesh for the density of states, spin-polarised): 11 min on 16 vCPUs (AMD EPYC)."]}}